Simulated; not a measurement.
{"material": "amorphous Al₁O₁.₂₉N₀.₁₄ on GaN", "family": "amorphous insulators on GaN and silicon carbide", "design": {"channel": "GaN", "host": "Al", "guest": null, "share": 0.4, "nitrogen": 0.1}, "what": "one periodic stack of amorphous Al₁O₁.₂₉N₀.₁₄ and GaN(0001), with two interfaces", "formula": "Al55Ga120H18N129O78", "method": "Quenched from the melt with the learned potential PET-MAD, and partly relaxed in r²SCAN with the channel's inner planes held. The barriers use this stack's line-up, HSE06 edges for the channel, and dielectric-dependent PBE0 edges for the vibrating glass. The channel is two mirrored halves, whose backs are capped with hydrogen and face each other across a gap.", "check_against_measurements": {"summary": "Barriers for holes were compared with 18 photoemission values from three groups, mostly of simple oxides on GaN. A change of insulator within one group's values was 0.63 eV off, against 1.03 eV for predicting no change, but among the metal oxides alone it was hardly better than predicting no change. Barriers for electrons failed the same check (1.6 eV off, no better than no change), and oxynitrides, the interface's own dipole and the other properties are unchecked.", "properties": {"barrier for holes": {"bar": "missed, with an error in a change of 0.63 eV, where 0.5 was allowed and predicting no change gives 1.03", "least_change_taken_as_resolved": "0.65 eV"}}, "failed": {"barrier for electrons": "an error in a change of 1.63 eV, against a bar of 0.50 and 1.60 for predicting no change"}}, "known_limit": "Against 12 measured cases on GaN and SiC, ten of this method's conduction edges were within about 0.8 eV, as often high as low. MgO's was about 3 eV too low, and that of an oxide of Al and Ti 1.5 eV too high. So a change in the barrier for electrons between insulators was no better than predicting none.", "caveats": ["By our own rule, a cell is partly crystallised if its cations' strongest Bragg peak is over half a perfect crystal's. Glassy ones have 0.15 to 0.4 of it, and some lie between.", "The hybrid's gaps of these glasses can miss those of real films by about 2 eV either way. Silica's is 9.9 eV against a measured 8.9 (Afanas'ev and Stesmans, 2000), and MgO's barriers on GaN are 2.3 eV for holes and 0.1 for electrons, against a measured 1.2 and 2.8 (Supardan and colleagues, 2019)."], "against_photoemission": "This very pair wasn't compared. In the check's Al₂O₃ on GaN, the insulator's conduction edge over the channel's valence edge is 0.13 eV above the median of 3 series of measurements (whose values span 0.8 eV), and the barrier for holes is within 0.1 eV of the median of 2 series of measurements (whose values span 0.8 eV). Nitrogen moves the valence edge, and this design may miss by another amount.", "quench_ps": 13.8, "partly_crystallised": false, "strongest_bragg_peak_of_the_cations": 0.259, "barriers_ev": {"electrons": 2.103, "holes": 1.225}, "r2scan_gap_at_one_k_point_ev": 1.563, "largest_force_left_ev_angstrom": 0.116, "structure_from_learned_potential": {"lattice_angstrom": [[9.567, 5.524, 0.0], [-9.567, 5.524, 0.0], [0.0, 0.0, 45.418]], "sites_fractional": [["Ga", 0.9925, 0.4923, 0.6176], ["Ga", 0.162, 0.8283, 0.618], ["Ga", 0.9965, 0.995, 0.6166], ["Ga", 0.1605, 0.3331, 0.6171], ["Ga", 0.3318, 0.6684, 0.6183], ["Ga", 0.3302, 0.1667, 0.6182], ["Ga", 0.4973, 0.4971, 0.6179], ["Ga", 0.6628, 0.8291, 0.6139], ["Ga", 0.4929, 0.9979, 0.621], ["Ga", 0.6651, 0.3365, 0.6179], ["Ga", 0.8337, 0.6637, 0.6159], ["Ga", 0.8331, 0.1634, 0.6173], ["N", 0.162, 0.6615, 0.6048], ["N", 0.3288, 0.9986, 0.6048], ["N", 0.1633, 0.1654, 0.6045], ["N", 0.3296, 0.5006, 0.6037], ["N", 0.4968, 0.8363, 0.6034], ["N", 0.4957, 0.3298, 0.6033], ["N", 0.6651, 0.6617, 0.6029], ["N", 0.8312, 0.9968, 0.6024], ["N", 0.6626, 0.1641, 0.6065], ["N", 0.8314, 0.4967, 0.6021], ["N", 0.0006, 0.8321, 0.6026], ["N", 0.996, 0.3298, 0.6026], ["Ga", 0.166, 0.6657, 0.5611], ["Ga", 0.333, 0.0, 0.5612], ["Ga", 0.1666, 0.1666, 0.5608], ["Ga", 0.3331, 0.5005, 0.5608], ["Ga", 0.4989, 0.8343, 0.5605], ["Ga", 0.4996, 0.333, 0.5606], ["Ga", 0.6665, 0.6652, 0.56], ["Ga", 0.8336, 0.0001, 0.5599], ["Ga", 0.6657, 0.166, 0.5617], ["Ga", 0.8332, 0.4993, 0.56], ["Ga", 0.0005, 0.8332, 0.5601], ["Ga", 0.9997, 0.3332, 0.5601], ["N", 0.0, 0.5, 0.5465], ["N", 0.1667, 0.8333, 0.5465], ["N", 0.0, 0.0, 0.5465], ["N", 0.1667, 0.3333, 0.5465], ["N", 0.3333, 0.6667, 0.5465], ["N", 0.3333, 0.1667, 0.5465], ["N", 0.5, 0.5, 0.5465], ["N", 0.6667, 0.8333, 0.5465], ["N", 0.5, 0.0, 0.5465], ["N", 0.6667, 0.3333, 0.5465], ["N", 0.8333, 0.6667, 0.5465], ["N", 0.8333, 0.1667, 0.5465], ["Ga", 0.0, 0.5, 0.5034], ["Ga", 0.1667, 0.8333, 0.5034], ["Ga", 0.0, 0.0, 0.5034], ["Ga", 0.1667, 0.3333, 0.5034], ["Ga", 0.3333, 0.6667, 0.5034], ["Ga", 0.3333, 0.1667, 0.5034], ["Ga", 0.5, 0.5, 0.5034], ["Ga", 0.6667, 0.8333, 0.5034], ["Ga", 0.5, 0.0, 0.5034], ["Ga", 0.6667, 0.3333, 0.5034], ["Ga", 0.8333, 0.6667, 0.5034], ["Ga", 0.8333, 0.1667, 0.5034], ["N", 0.1667, 0.6667, 0.4893], ["N", 0.3333, 1.0, 0.4893], ["N", 0.1667, 0.1667, 0.4893], ["N", 0.3333, 0.5, 0.4893], ["N", 0.5, 0.8333, 0.4893], ["N", 0.5, 0.3333, 0.4893], ["N", 0.6667, 0.6667, 0.4893], ["N", 0.8333, 1.0, 0.4893], ["N", 0.6667, 0.1667, 0.4893], ["N", 0.8333, 0.5, 0.4893], ["N", 0.0, 0.8333, 0.4893], ["N", 1.0, 0.3333, 0.4893], ["Ga", 0.1667, 0.6667, 0.4462], ["Ga", 0.3333, 1.0, 0.4462], ["Ga", 0.1667, 0.1667, 0.4462], ["Ga", 0.3333, 0.5, 0.4462], ["Ga", 0.5, 0.8333, 0.4462], ["Ga", 0.5, 0.3333, 0.4462], ["Ga", 0.6667, 0.6667, 0.4462], ["Ga", 0.8333, 1.0, 0.4462], ["Ga", 0.6667, 0.1667, 0.4462], ["Ga", 0.8333, 0.5, 0.4462], ["Ga", 0.0, 0.8333, 0.4462], ["Ga", 1.0, 0.3333, 0.4462], ["N", 0.0, 0.5, 0.4321], ["N", 0.1667, 0.8333, 0.4321], ["N", 0.0, 0.0, 0.4321], ["N", 0.1667, 0.3333, 0.4321], ["N", 0.3333, 0.6667, 0.4321], ["N", 0.3333, 0.1667, 0.4321], ["N", 0.5, 0.5, 0.4321], ["N", 0.6667, 0.8333, 0.4321], ["N", 0.5, 0.0, 0.4321], ["N", 0.6667, 0.3333, 0.4321], ["N", 0.8333, 0.6667, 0.4321], ["N", 0.8333, 0.1667, 0.4321], ["Ga", 0.0, 0.5, 0.389], ["Ga", 0.1667, 0.8333, 0.389], ["Ga", 0.0, 0.0, 0.389], ["Ga", 0.1667, 0.3333, 0.389], ["Ga", 0.3333, 0.6667, 0.389], ["Ga", 0.3333, 0.1667, 0.389], ["Ga", 0.5, 0.5, 0.389], ["Ga", 0.6667, 0.8333, 0.389], ["Ga", 0.5, 0.0, 0.389], ["Ga", 0.6667, 0.3333, 0.389], ["Ga", 0.8333, 0.6667, 0.389], ["Ga", 0.8333, 0.1667, 0.389], ["N", 0.1667, 0.6667, 0.3749], ["N", 0.3333, 1.0, 0.3749], ["N", 0.1667, 0.1667, 0.3749], ["N", 0.3333, 0.5, 0.3749], ["N", 0.5, 0.8333, 0.3749], ["N", 0.5, 0.3333, 0.3749], ["N", 0.6667, 0.6667, 0.3749], ["N", 0.8333, 1.0, 0.3749], ["N", 0.6667, 0.1667, 0.3749], ["N", 0.8333, 0.5, 0.3749], ["N", 0.0, 0.8333, 0.3749], ["N", 1.0, 0.3333, 0.3749], ["H", 0.3333, 1.0, 0.3525], ["H", 0.1667, 0.1667, 0.3525], ["H", 0.3333, 0.5, 0.3525], ["H", 0.5, 0.8333, 0.3525], ["H", 0.6667, 0.6667, 0.3525], ["H", 0.6667, 0.1667, 0.3525], ["H", 0.8333, 0.5, 0.3525], ["H", 0.0, 0.8333, 0.3525], ["H", 1.0, 0.3333, 0.3525], ["Ga", 0.0126, 0.5098, 0.0032], ["Ga", 0.1797, 0.8402, 0.0032], ["Ga", 0.0058, 0.0032, 0.0014], ["Ga", 0.1768, 0.336, 0.003], ["Ga", 0.3435, 0.6676, 0.0017], ["Ga", 0.3422, 0.1659, 0.9995], ["Ga", 0.5022, 0.5001, 0.9986], ["Ga", 0.6763, 0.8346, 0.0018], ["Ga", 0.5128, 0.997, 0.0004], ["Ga", 0.6676, 0.3387, 0.9934], ["Ga", 0.8449, 0.6702, 0.0007], ["Ga", 0.8465, 0.1816, 0.996], ["N", 0.1799, 0.6744, 0.0161], ["N", 0.3479, 0.0044, 0.0147], ["N", 0.1752, 0.1647, 0.0144], ["N", 0.3409, 0.501, 0.016], ["N", 0.511, 0.8345, 0.0157], ["N", 0.5065, 0.3349, 0.0127], ["N", 0.6739, 0.6649, 0.0135], ["N", 0.8399, 0.0093, 0.0135], ["N", 0.6748, 0.1747, 0.0103], ["N", 0.8354, 0.4983, 0.0125], ["N", 0.0091, 0.8382, 0.0152], ["N", 0.0089, 0.3397, 0.0149], ["Ga", 0.1688, 0.6676, 0.0584], ["Ga", 0.3358, 0.0014, 0.0575], ["Ga", 0.1681, 0.166, 0.0575], ["Ga", 0.3347, 0.5002, 0.058], ["Ga", 0.5011, 0.8336, 0.0579], ["Ga", 0.5016, 0.3338, 0.0561], ["Ga", 0.6667, 0.6656, 0.0569], ["Ga", 0.8341, 0.0022, 0.0568], ["Ga", 0.6687, 0.1692, 0.0553], ["Ga", 0.8318, 0.4985, 0.0565], ["Ga", 0.0008, 0.834, 0.0579], ["Ga", 0.0003, 0.3331, 0.0574], ["N", 0.0, 0.5, 0.0713], ["N", 0.1667, 0.8333, 0.0713], ["N", 0.0, 0.0, 0.0713], ["N", 0.1667, 0.3333, 0.0713], ["N", 0.3333, 0.6667, 0.0713], ["N", 0.3333, 0.1667, 0.0713], ["N", 0.5, 0.5, 0.0713], ["N", 0.6667, 0.8333, 0.0713], ["N", 0.5, 0.0, 0.0713], ["N", 0.6667, 0.3333, 0.0713], ["N", 0.8333, 0.6667, 0.0713], ["N", 0.8333, 0.1667, 0.0713], ["Ga", 0.0, 0.5, 0.1144], ["Ga", 0.1667, 0.8333, 0.1144], ["Ga", 0.0, 0.0, 0.1144], ["Ga", 0.1667, 0.3333, 0.1144], ["Ga", 0.3333, 0.6667, 0.1144], ["Ga", 0.3333, 0.1667, 0.1144], ["Ga", 0.5, 0.5, 0.1144], ["Ga", 0.6667, 0.8333, 0.1144], ["Ga", 0.5, 0.0, 0.1144], ["Ga", 0.6667, 0.3333, 0.1144], ["Ga", 0.8333, 0.6667, 0.1144], ["Ga", 0.8333, 0.1667, 0.1144], ["N", 0.1667, 0.6667, 0.1285], ["N", 0.3333, 1.0, 0.1285], ["N", 0.1667, 0.1667, 0.1285], ["N", 0.3333, 0.5, 0.1285], ["N", 0.5, 0.8333, 0.1285], ["N", 0.5, 0.3333, 0.1285], ["N", 0.6667, 0.6667, 0.1285], ["N", 0.8333, 1.0, 0.1285], ["N", 0.6667, 0.1667, 0.1285], ["N", 0.8333, 0.5, 0.1285], ["N", 0.0, 0.8333, 0.1285], ["N", 1.0, 0.3333, 0.1285], ["Ga", 0.1667, 0.6667, 0.1716], ["Ga", 0.3333, 1.0, 0.1716], ["Ga", 0.1667, 0.1667, 0.1716], ["Ga", 0.3333, 0.5, 0.1716], ["Ga", 0.5, 0.8333, 0.1716], ["Ga", 0.5, 0.3333, 0.1716], ["Ga", 0.6667, 0.6667, 0.1716], ["Ga", 0.8333, 1.0, 0.1716], ["Ga", 0.6667, 0.1667, 0.1716], ["Ga", 0.8333, 0.5, 0.1716], ["Ga", 0.0, 0.8333, 0.1716], ["Ga", 1.0, 0.3333, 0.1716], ["N", 0.0, 0.5, 0.1856], ["N", 0.1667, 0.8333, 0.1856], ["N", 0.0, 0.0, 0.1856], ["N", 0.1667, 0.3333, 0.1856], ["N", 0.3333, 0.6667, 0.1856], ["N", 0.3333, 0.1667, 0.1856], ["N", 0.5, 0.5, 0.1856], ["N", 0.6667, 0.8333, 0.1856], ["N", 0.5, 0.0, 0.1856], ["N", 0.6667, 0.3333, 0.1856], ["N", 0.8333, 0.6667, 0.1856], ["N", 0.8333, 0.1667, 0.1856], ["Ga", 0.0, 0.5, 0.2287], ["Ga", 0.1667, 0.8333, 0.2287], ["Ga", 0.0, 0.0, 0.2287], ["Ga", 0.1667, 0.3333, 0.2287], ["Ga", 0.3333, 0.6667, 0.2287], ["Ga", 0.3333, 0.1667, 0.2287], ["Ga", 0.5, 0.5, 0.2287], ["Ga", 0.6667, 0.8333, 0.2287], ["Ga", 0.5, 0.0, 0.2287], ["Ga", 0.6667, 0.3333, 0.2287], ["Ga", 0.8333, 0.6667, 0.2287], ["Ga", 0.8333, 0.1667, 0.2287], ["N", 0.1667, 0.6667, 0.2428], ["N", 0.3333, 1.0, 0.2428], ["N", 0.1667, 0.1667, 0.2428], ["N", 0.3333, 0.5, 0.2428], ["N", 0.5, 0.8333, 0.2428], ["N", 0.5, 0.3333, 0.2428], ["N", 0.6667, 0.6667, 0.2428], ["N", 0.8333, 1.0, 0.2428], ["N", 0.6667, 0.1667, 0.2428], ["N", 0.8333, 0.5, 0.2428], ["N", 0.0, 0.8333, 0.2428], ["N", 1.0, 0.3333, 0.2428], ["H", 0.3333, 1.0, 0.2653], ["H", 0.1667, 0.1667, 0.2653], ["H", 0.3333, 0.5, 0.2653], ["H", 0.5, 0.8333, 0.2653], ["H", 0.6667, 0.6667, 0.2653], ["H", 0.6667, 0.1667, 0.2653], ["H", 0.8333, 0.5, 0.2653], ["H", 0.0, 0.8333, 0.2653], ["H", 1.0, 0.3333, 0.2653], ["O", 0.9011, 0.4592, 0.9182], ["O", 0.7284, 0.6627, 0.7579], ["Al", 0.5099, 0.9882, 0.7665], ["O", 0.7722, 0.9583, 0.7061], ["O", 0.0667, 0.4935, 0.7628], ["O", 0.8117, 0.2543, 0.7026], ["Al", 0.6828, 0.2746, 0.7247], ["Al", 0.0784, 0.3016, 0.735], ["Al", 0.4197, 0.7058, 0.7324], ["O", 0.4689, 0.4639, 0.9588], ["O", 0.2722, 0.7388, 0.8684], ["O", 0.3087, 0.1453, 0.8029], ["O", 0.4443, 0.9915, 0.662], ["Al", 0.1407, 0.2841, 0.8272], ["Al", 0.9075, 0.9495, 0.821], ["O", 0.1985, 0.8541, 0.9617], ["Al", 0.9982, 0.8194, 0.6747], ["Al", 0.0484, 0.7086, 0.9459], ["O", 0.0469, 0.5606, 0.9637], ["Al", 0.6221, 0.7284, 0.8306], ["O", 0.6878, 0.6396, 0.8514], ["N", 0.8694, 0.9466, 0.8607], ["Al", 0.0978, 0.5842, 0.7262], ["O", 0.2803, 0.7142, 0.7137], ["O", 0.6928, 0.1945, 0.9077], ["Al", 0.9999, 0.7313, 0.8233], ["N", 0.0296, 0.1244, 0.8046], ["O", 0.3839, 0.9596, 0.9085], ["Al", 0.8191, 0.971, 0.6698], ["O", 0.9633, 0.727, 0.8611], ["Al", 0.5605, 0.4119, 0.6842], ["O", 0.6812, 0.9529, 0.9122], ["O", 0.8809, 0.6638, 0.6549], ["O", 0.0056, 0.5156, 0.8622], ["Al", 0.1307, 0.6547, 0.7869], ["O", 0.5535, 0.7831, 0.8594], ["Al", 0.8421, 0.5078, 0.6751], ["O", 0.6379, 0.1049, 0.7414], ["Al", 0.5084, 0.6774, 0.6713], ["N", 0.8976, 0.2289, 0.9552], ["Al", 0.4509, 0.3125, 0.9373], ["O", 0.534, 0.6531, 0.7983], ["Al", 0.0409, 0.1826, 0.9458], ["O", 0.1503, 0.3307, 0.6587], ["Al", 0.0376, 0.065, 0.882], ["O", 0.3344, 0.1927, 0.6607], ["Al", 0.169, 0.1323, 0.7796], ["N", 0.4754, 0.497, 0.659], ["O", 0.7445, 0.4941, 0.8869], ["Al", 0.177, 0.5686, 0.8474], ["Al", 0.8832, 0.3735, 0.7717], ["O", 0.3411, 0.9623, 0.7663], ["O", 0.9132, 0.2352, 0.7532], ["O", 0.6387, 0.3565, 0.9514], ["O", 0.1686, 0.4653, 0.9211], ["O", 0.0938, 0.4252, 0.7088], ["Al", 0.7121, 0.3615, 0.9151], ["O", 0.8497, 0.804, 0.9095], ["Al", 0.6624, 0.486, 0.7728], ["Al", 0.8825, 0.1267, 0.7854], ["Al", 0.3524, 0.5563, 0.7935], ["O", 0.5224, 0.6834, 0.7083], ["Al", 0.0103, 0.4206, 0.9394], ["O", 0.6887, 0.8235, 0.9606], ["O", 0.0862, 0.7353, 0.9084], ["N", 0.3296, 0.3407, 0.9114], ["Al", 0.9441, 0.5882, 0.8882], ["O", 0.3815, 0.364, 0.707], ["Al", 0.1868, 0.356, 0.8931], ["Al", 0.8426, 0.6445, 0.727], ["Al", 0.8322, 0.7653, 0.873], ["O", 0.8976, 0.7161, 0.9607], ["Al", 0.6663, 0.1613, 0.8267], ["Al", 0.337, 0.9953, 0.8128], ["Al", 0.3699, 0.4026, 0.7434], ["O", 0.8287, 0.9748, 0.7592], ["O", 0.069, 0.3899, 0.8306], ["O", 0.3067, 0.392, 0.81], ["Al", 0.3416, 0.5004, 0.939], ["O", 0.2805, 0.512, 0.8675], ["O", 0.7151, 0.5278, 0.7015], ["Al", 0.3428, 0.23, 0.8807], ["O", 0.1869, 0.3241, 0.9631], ["Al", 0.6778, 0.7982, 0.772], ["Al", 0.3038, 0.8229, 0.6802], ["Al", 0.6493, 0.4476, 0.851], ["Al", 0.1951, 0.9072, 0.7414], ["Al", 0.3943, 0.6856, 0.8803], ["O", 0.0116, 0.1505, 0.7131], ["N", 0.7615, 0.4161, 0.7531], ["O", 0.2551, 0.6276, 0.8087], ["O", 0.4952, 0.2366, 0.9013], ["Al", 0.4011, 0.1022, 0.6842], ["O", 0.6735, 0.3855, 0.6569], ["O", 0.1687, 0.2297, 0.862], ["O", 0.986, 0.0076, 0.9596], ["O", 0.9582, 0.5825, 0.7067], ["O", 0.4591, 0.3265, 0.8501], ["N", 0.9954, 0.1745, 0.9064], ["Al", 0.239, 0.8849, 0.8823], ["O", 0.156, 0.82, 0.6597], ["O", 0.4773, 0.3816, 0.7678], ["Al", 0.6982, 0.944, 0.873], ["O", 0.1113, 0.7276, 0.7528], ["O", 0.4563, 0.6761, 0.9145], ["Al", 0.9755, 0.3135, 0.6784], ["O", 0.1129, 0.0068, 0.7521], ["O", 0.6632, 0.8248, 0.6547], ["O", 0.3651, 0.7094, 0.6589], ["N", 0.9545, 0.8254, 0.7128], ["O", 0.9495, 0.4404, 0.6571], ["O", 0.1789, 0.8187, 0.8125], ["O", 0.9624, 0.561, 0.8079], ["O", 0.926, 0.8164, 0.8074], ["O", 0.5229, 0.0503, 0.8041], ["Al", 0.3052, 0.3424, 0.6721], ["O", 0.3689, 0.1448, 0.9584], ["Al", 0.5363, 0.8128, 0.9416], ["Al", 0.9517, 0.9762, 0.7288], ["O", 0.2002, 0.2808, 0.7565], ["O", 0.3747, 0.0208, 0.8545], ["Al", 0.9088, 0.3981, 0.8323], ["O", 0.7295, 0.8872, 0.809], ["N", 0.824, 0.2402, 0.8038], ["O", 0.1827, 0.0307, 0.8863], ["O", 0.627, 0.4498, 0.8106], ["O", 0.3869, 0.6601, 0.9634], ["O", 0.8688, 0.1444, 0.6566], ["Al", 0.4357, 0.3334, 0.8097], ["Al", 0.5253, 0.0956, 0.8855], ["O", 0.5362, 0.2454, 0.7029], ["O", 0.5291, 0.8352, 0.7594], ["O", 0.9633, 0.9489, 0.657], ["Al", 0.8477, 0.8378, 0.9454], ["O", 0.7246, 0.3295, 0.8441], ["O", 0.4958, 0.9503, 0.9596], ["Al", 0.3619, 0.9844, 0.9459], ["Al", 0.8064, 0.1351, 0.92], ["Al", 0.7916, 0.1059, 0.7245], ["O", 0.6438, 0.0615, 0.8595], ["O", 0.2885, 0.9571, 0.7062], ["O", 0.3499, 0.5496, 0.7541]]}, "structure_after_r2scan": {"lattice_angstrom": [[9.567, 5.524, 0.0], [-9.567, 5.524, 0.0], [0.0, 0.0, 45.418]], "sites_fractional": [["Ga", 0.9889, 0.4918, 0.6176], ["Ga", 0.1577, 0.8278, 0.6186], ["Ga", 0.9922, 0.9946, 0.6174], ["Ga", 0.1568, 0.3324, 0.6172], ["Ga", 0.3291, 0.6677, 0.6185], ["Ga", 0.327, 0.1656, 0.6181], ["Ga", 0.4939, 0.4958, 0.6179], ["Ga", 0.6599, 0.8275, 0.6142], ["Ga", 0.489, 0.9966, 0.6212], ["Ga", 0.6616, 0.3358, 0.6178], ["Ga", 0.8301, 0.6632, 0.6159], ["Ga", 0.8293, 0.1619, 0.6174], ["N", 0.1592, 0.6616, 0.605], ["N", 0.3252, 0.9973, 0.6048], ["N", 0.1598, 0.1643, 0.6045], ["N", 0.3263, 0.5001, 0.6036], ["N", 0.4942, 0.8358, 0.6036], ["N", 0.4924, 0.3288, 0.6031], ["N", 0.662, 0.6604, 0.6026], ["N", 0.828, 0.9959, 0.6025], ["N", 0.6592, 0.1631, 0.6064], ["N", 0.8285, 0.4966, 0.602], ["N", 0.9973, 0.8322, 0.6028], ["N", 0.9923, 0.3291, 0.6027], ["Ga", 0.1657, 0.6658, 0.5613], ["Ga", 0.3326, 0.9998, 0.5614], ["Ga", 0.1661, 0.1664, 0.561], ["Ga", 0.3326, 0.5005, 0.5609], ["Ga", 0.4986, 0.8343, 0.5607], ["Ga", 0.4992, 0.333, 0.5606], ["Ga", 0.6662, 0.6651, 0.5601], ["Ga", 0.8334, 1.0, 0.5601], ["Ga", 0.6651, 0.1658, 0.5619], ["Ga", 0.8329, 0.4994, 0.5601], ["Ga", 0.0003, 0.8334, 0.5603], ["Ga", 0.9994, 0.3331, 0.5603], ["N", 0.0, 0.5, 0.5465], ["N", 0.1667, 0.8333, 0.5465], ["N", 0.0, 0.0, 0.5465], ["N", 0.1667, 0.3333, 0.5465], ["N", 0.3333, 0.6667, 0.5465], ["N", 0.3333, 0.1667, 0.5465], ["N", 0.5, 0.5, 0.5465], ["N", 0.6667, 0.8333, 0.5465], ["N", 0.5, 0.0, 0.5465], ["N", 0.6667, 0.3333, 0.5465], ["N", 0.8333, 0.6667, 0.5465], ["N", 0.8333, 0.1667, 0.5465], ["Ga", 0.0, 0.5, 0.5034], ["Ga", 0.1667, 0.8333, 0.5034], ["Ga", 0.0, 0.0, 0.5034], ["Ga", 0.1667, 0.3333, 0.5034], ["Ga", 0.3333, 0.6667, 0.5034], ["Ga", 0.3333, 0.1667, 0.5034], ["Ga", 0.5, 0.5, 0.5034], ["Ga", 0.6667, 0.8333, 0.5034], ["Ga", 0.5, 0.0, 0.5034], ["Ga", 0.6667, 0.3333, 0.5034], ["Ga", 0.8333, 0.6667, 0.5034], ["Ga", 0.8333, 0.1667, 0.5034], ["N", 0.1667, 0.6667, 0.4893], ["N", 0.3333, 1.0, 0.4893], ["N", 0.1667, 0.1667, 0.4893], ["N", 0.3333, 0.5, 0.4893], ["N", 0.5, 0.8333, 0.4893], ["N", 0.5, 0.3333, 0.4893], ["N", 0.6667, 0.6667, 0.4893], ["N", 0.8333, 1.0, 0.4893], ["N", 0.6667, 0.1667, 0.4893], ["N", 0.8333, 0.5, 0.4893], ["N", 0.0, 0.8333, 0.4893], ["N", 1.0, 0.3333, 0.4893], ["Ga", 0.1667, 0.6667, 0.4462], ["Ga", 0.3333, 1.0, 0.4462], ["Ga", 0.1667, 0.1667, 0.4462], ["Ga", 0.3333, 0.5, 0.4462], ["Ga", 0.5, 0.8333, 0.4462], ["Ga", 0.5, 0.3333, 0.4462], ["Ga", 0.6667, 0.6667, 0.4462], ["Ga", 0.8333, 1.0, 0.4462], ["Ga", 0.6667, 0.1667, 0.4462], ["Ga", 0.8333, 0.5, 0.4462], ["Ga", 0.0, 0.8333, 0.4462], ["Ga", 1.0, 0.3333, 0.4462], ["N", 0.0, 0.5, 0.4321], ["N", 0.1667, 0.8333, 0.4321], ["N", 0.0, 0.0, 0.4321], ["N", 0.1667, 0.3333, 0.4321], ["N", 0.3333, 0.6667, 0.4321], ["N", 0.3333, 0.1667, 0.4321], ["N", 0.5, 0.5, 0.4321], ["N", 0.6667, 0.8333, 0.4321], ["N", 0.5, 0.0, 0.4321], ["N", 0.6667, 0.3333, 0.4321], ["N", 0.8333, 0.6667, 0.4321], ["N", 0.8333, 0.1667, 0.4321], ["Ga", 0.0, 0.5, 0.389], ["Ga", 0.1667, 0.8333, 0.389], ["Ga", 0.0, 0.0, 0.389], ["Ga", 0.1667, 0.3333, 0.389], ["Ga", 0.3333, 0.6667, 0.389], ["Ga", 0.3333, 0.1667, 0.389], ["Ga", 0.5, 0.5, 0.389], ["Ga", 0.6667, 0.8333, 0.389], ["Ga", 0.5, 0.0, 0.389], ["Ga", 0.6667, 0.3333, 0.389], ["Ga", 0.8333, 0.6667, 0.389], ["Ga", 0.8333, 0.1667, 0.389], ["N", 0.1667, 0.6667, 0.3749], ["N", 0.3333, 1.0, 0.3749], ["N", 0.1667, 0.1667, 0.3749], ["N", 0.3333, 0.5, 0.3749], ["N", 0.5, 0.8333, 0.3749], ["N", 0.5, 0.3333, 0.3749], ["N", 0.6667, 0.6667, 0.3749], ["N", 0.8333, 1.0, 0.3749], ["N", 0.6667, 0.1667, 0.3749], ["N", 0.8333, 0.5, 0.3749], ["N", 0.0, 0.8333, 0.3749], ["N", 1.0, 0.3333, 0.3749], ["H", 0.3333, 1.0, 0.3525], ["H", 0.1667, 0.1667, 0.3525], ["H", 0.3333, 0.5, 0.3525], ["H", 0.5, 0.8333, 0.3525], ["H", 0.6667, 0.6667, 0.3525], ["H", 0.6667, 0.1667, 0.3525], ["H", 0.8333, 0.5, 0.3525], ["H", 0.0, 0.8333, 0.3525], ["H", 1.0, 0.3333, 0.3525], ["Ga", 0.0095, 0.5096, 0.003], ["Ga", 0.1763, 0.8396, 0.003], ["Ga", 0.0026, 0.0027, 0.0009], ["Ga", 0.1734, 0.3354, 0.0027], ["Ga", 0.3406, 0.6671, 0.0016], ["Ga", 0.339, 0.1656, 0.9994], ["Ga", 0.4984, 0.4992, 0.9982], ["Ga", 0.6728, 0.8347, 0.0017], ["Ga", 0.5092, 0.9967, 0.0003], ["Ga", 0.6636, 0.3386, 0.9933], ["Ga", 0.8415, 0.6699, 0.0006], ["Ga", 0.8429, 0.1819, 0.9961], ["N", 0.1773, 0.6743, 0.016], ["N", 0.3448, 0.004, 0.0146], ["N", 0.1721, 0.164, 0.0143], ["N", 0.3382, 0.5004, 0.0159], ["N", 0.5081, 0.8343, 0.0156], ["N", 0.5032, 0.3346, 0.0128], ["N", 0.6707, 0.6646, 0.0133], ["N", 0.8373, 0.009, 0.0135], ["N", 0.6712, 0.1743, 0.0105], ["N", 0.8327, 0.4984, 0.0125], ["N", 0.0065, 0.8381, 0.0151], ["N", 0.0063, 0.34, 0.0149], ["Ga", 0.1686, 0.6677, 0.0582], ["Ga", 0.3355, 0.0013, 0.0574], ["Ga", 0.1678, 0.1659, 0.0573], ["Ga", 0.3345, 0.5001, 0.0578], ["Ga", 0.5009, 0.8336, 0.0578], ["Ga", 0.5012, 0.3338, 0.056], ["Ga", 0.6663, 0.6655, 0.0567], ["Ga", 0.8338, 0.0022, 0.0566], ["Ga", 0.6681, 0.1691, 0.0553], ["Ga", 0.8314, 0.4985, 0.0564], ["Ga", 0.0006, 0.8342, 0.0577], ["Ga", 0.0001, 0.3333, 0.0574], ["N", 0.0, 0.5, 0.0713], ["N", 0.1667, 0.8333, 0.0713], ["N", 0.0, 0.0, 0.0713], ["N", 0.1667, 0.3333, 0.0713], ["N", 0.3333, 0.6667, 0.0713], ["N", 0.3333, 0.1667, 0.0713], ["N", 0.5, 0.5, 0.0713], ["N", 0.6667, 0.8333, 0.0713], ["N", 0.5, 0.0, 0.0713], ["N", 0.6667, 0.3333, 0.0713], ["N", 0.8333, 0.6667, 0.0713], ["N", 0.8333, 0.1667, 0.0713], ["Ga", 0.0, 0.5, 0.1144], ["Ga", 0.1667, 0.8333, 0.1144], ["Ga", 0.0, 0.0, 0.1144], ["Ga", 0.1667, 0.3333, 0.1144], ["Ga", 0.3333, 0.6667, 0.1144], ["Ga", 0.3333, 0.1667, 0.1144], ["Ga", 0.5, 0.5, 0.1144], ["Ga", 0.6667, 0.8333, 0.1144], ["Ga", 0.5, 0.0, 0.1144], ["Ga", 0.6667, 0.3333, 0.1144], ["Ga", 0.8333, 0.6667, 0.1144], ["Ga", 0.8333, 0.1667, 0.1144], ["N", 0.1667, 0.6667, 0.1285], ["N", 0.3333, 1.0, 0.1285], ["N", 0.1667, 0.1667, 0.1285], ["N", 0.3333, 0.5, 0.1285], ["N", 0.5, 0.8333, 0.1285], ["N", 0.5, 0.3333, 0.1285], ["N", 0.6667, 0.6667, 0.1285], ["N", 0.8333, 1.0, 0.1285], ["N", 0.6667, 0.1667, 0.1285], ["N", 0.8333, 0.5, 0.1285], ["N", 0.0, 0.8333, 0.1285], ["N", 1.0, 0.3333, 0.1285], ["Ga", 0.1667, 0.6667, 0.1716], ["Ga", 0.3333, 1.0, 0.1716], ["Ga", 0.1667, 0.1667, 0.1716], ["Ga", 0.3333, 0.5, 0.1716], ["Ga", 0.5, 0.8333, 0.1716], ["Ga", 0.5, 0.3333, 0.1716], ["Ga", 0.6667, 0.6667, 0.1716], ["Ga", 0.8333, 1.0, 0.1716], ["Ga", 0.6667, 0.1667, 0.1716], ["Ga", 0.8333, 0.5, 0.1716], ["Ga", 0.0, 0.8333, 0.1716], ["Ga", 1.0, 0.3333, 0.1716], ["N", 0.0, 0.5, 0.1856], ["N", 0.1667, 0.8333, 0.1856], ["N", 0.0, 0.0, 0.1856], ["N", 0.1667, 0.3333, 0.1856], ["N", 0.3333, 0.6667, 0.1856], ["N", 0.3333, 0.1667, 0.1856], ["N", 0.5, 0.5, 0.1856], ["N", 0.6667, 0.8333, 0.1856], ["N", 0.5, 0.0, 0.1856], ["N", 0.6667, 0.3333, 0.1856], ["N", 0.8333, 0.6667, 0.1856], ["N", 0.8333, 0.1667, 0.1856], ["Ga", 0.0, 0.5, 0.2287], ["Ga", 0.1667, 0.8333, 0.2287], ["Ga", 0.0, 0.0, 0.2287], ["Ga", 0.1667, 0.3333, 0.2287], ["Ga", 0.3333, 0.6667, 0.2287], ["Ga", 0.3333, 0.1667, 0.2287], ["Ga", 0.5, 0.5, 0.2287], ["Ga", 0.6667, 0.8333, 0.2287], ["Ga", 0.5, 0.0, 0.2287], ["Ga", 0.6667, 0.3333, 0.2287], ["Ga", 0.8333, 0.6667, 0.2287], ["Ga", 0.8333, 0.1667, 0.2287], ["N", 0.1667, 0.6667, 0.2428], ["N", 0.3333, 1.0, 0.2428], ["N", 0.1667, 0.1667, 0.2428], ["N", 0.3333, 0.5, 0.2428], ["N", 0.5, 0.8333, 0.2428], ["N", 0.5, 0.3333, 0.2428], ["N", 0.6667, 0.6667, 0.2428], ["N", 0.8333, 1.0, 0.2428], ["N", 0.6667, 0.1667, 0.2428], ["N", 0.8333, 0.5, 0.2428], ["N", 0.0, 0.8333, 0.2428], ["N", 1.0, 0.3333, 0.2428], ["H", 0.3333, 1.0, 0.2653], ["H", 0.1667, 0.1667, 0.2653], ["H", 0.3333, 0.5, 0.2653], ["H", 0.5, 0.8333, 0.2653], ["H", 0.6667, 0.6667, 0.2653], ["H", 0.6667, 0.1667, 0.2653], ["H", 0.8333, 0.5, 0.2653], ["H", 0.0, 0.8333, 0.2653], ["H", 1.0, 0.3333, 0.2653], ["O", 0.8914, 0.4602, 0.9183], ["O", 0.7139, 0.6583, 0.7583], ["Al", 0.5021, 0.9859, 0.7671], ["O", 0.7213, 0.9542, 0.7036], ["O", 0.0536, 0.4919, 0.7629], ["O", 0.801, 0.2553, 0.7028], ["Al", 0.6722, 0.2734, 0.725], ["Al", 0.061, 0.2881, 0.734], ["Al", 0.4086, 0.7003, 0.7322], ["O", 0.4597, 0.461, 0.9587], ["O", 0.2604, 0.7373, 0.8684], ["O", 0.2977, 0.1419, 0.803], ["O", 0.4346, 0.9884, 0.6619], ["Al", 0.1264, 0.2812, 0.8271], ["Al", 0.8955, 0.9468, 0.821], ["O", 0.1924, 0.8527, 0.9616], ["Al", 0.9862, 0.8168, 0.6753], ["Al", 0.0417, 0.7082, 0.9456], ["O", 0.0395, 0.5601, 0.9636], ["Al", 0.6079, 0.7262, 0.8305], ["O", 0.6741, 0.6371, 0.8509], ["N", 0.8568, 0.9437, 0.861], ["Al", 0.0873, 0.5796, 0.7263], ["O", 0.2697, 0.7088, 0.7133], ["O", 0.683, 0.1942, 0.908], ["Al", 0.9898, 0.7307, 0.8234], ["N", 0.0168, 0.1217, 0.8043], ["O", 0.3749, 0.9584, 0.9085], ["Al", 0.8079, 0.9689, 0.6716], ["O", 0.9492, 0.7246, 0.8611], ["Al", 0.5507, 0.4067, 0.6838], ["O", 0.669, 0.951, 0.9125], ["O", 0.8719, 0.6622, 0.655], ["O", 0.9932, 0.5143, 0.8623], ["Al", 0.1189, 0.6523, 0.7869], ["O", 0.5414, 0.782, 0.8594], ["Al", 0.8326, 0.5065, 0.6752], ["O", 0.6289, 0.1069, 0.7427], ["Al", 0.5032, 0.6744, 0.6718], ["N", 0.8894, 0.2289, 0.9552], ["Al", 0.4404, 0.3101, 0.9369], ["O", 0.5191, 0.6497, 0.7984], ["Al", 0.032, 0.1812, 0.9454], ["O", 0.1431, 0.3279, 0.6585], ["Al", 0.0265, 0.0647, 0.8815], ["O", 0.3292, 0.191, 0.6604], ["Al", 0.1586, 0.1293, 0.7799], ["N", 0.4686, 0.4936, 0.6588], ["O", 0.7325, 0.4923, 0.8867], ["Al", 0.1637, 0.5664, 0.8474], ["Al", 0.8713, 0.3709, 0.7716], ["O", 0.3343, 0.9618, 0.7672], ["O", 0.9011, 0.2319, 0.7533], ["O", 0.6307, 0.3551, 0.9517], ["O", 0.1591, 0.4632, 0.9212], ["O", 0.0802, 0.416, 0.7088], ["Al", 0.702, 0.3613, 0.915], ["O", 0.8274, 0.7911, 0.9097], ["Al", 0.649, 0.4819, 0.7728], ["Al", 0.8684, 0.1234, 0.7852], ["Al", 0.338, 0.5519, 0.7934], ["O", 0.5073, 0.6681, 0.7089], ["Al", 0.0006, 0.42, 0.939], ["O", 0.6814, 0.8228, 0.9606], ["O", 0.0765, 0.7364, 0.9081], ["N", 0.3191, 0.3399, 0.9113], ["Al", 0.9325, 0.5882, 0.8881], ["O", 0.3682, 0.3576, 0.7069], ["Al", 0.1768, 0.3555, 0.8928], ["Al", 0.8286, 0.6365, 0.7273], ["Al", 0.817, 0.7606, 0.873], ["O", 0.892, 0.7164, 0.9607], ["Al", 0.656, 0.1592, 0.8271], ["Al", 0.3274, 0.9919, 0.813], ["Al", 0.3565, 0.3989, 0.7431], ["O", 0.8152, 0.9686, 0.7585], ["O", 0.0557, 0.3872, 0.831], ["O", 0.2919, 0.3869, 0.8096], ["Al", 0.3339, 0.4988, 0.9385], ["O", 0.2685, 0.5109, 0.8674], ["O", 0.7043, 0.5218, 0.7013], ["Al", 0.3315, 0.2287, 0.8807], ["O", 0.1779, 0.3203, 0.9631], ["Al", 0.664, 0.7925, 0.7717], ["Al", 0.2955, 0.8196, 0.6803], ["Al", 0.6367, 0.4456, 0.8508], ["Al", 0.1938, 0.9064, 0.7424], ["Al", 0.3825, 0.6842, 0.8801], ["O", 0.9798, 0.1285, 0.7139], ["N", 0.7512, 0.4169, 0.753], ["O", 0.2419, 0.624, 0.8088], ["O", 0.4845, 0.2358, 0.9016], ["Al", 0.3923, 0.0987, 0.6843], ["O", 0.6659, 0.3829, 0.6566], ["O", 0.1562, 0.2286, 0.8619], ["O", 0.9778, 0.0056, 0.9592], ["O", 0.9496, 0.5808, 0.7066], ["O", 0.4457, 0.3251, 0.8503], ["N", 0.9826, 0.1716, 0.9063], ["Al", 0.23, 0.8844, 0.8822], ["O", 0.1467, 0.8172, 0.6602], ["O", 0.4634, 0.3782, 0.7677], ["Al", 0.6864, 0.9415, 0.8733], ["O", 0.1054, 0.7271, 0.7526], ["O", 0.446, 0.6739, 0.9142], ["Al", 0.9597, 0.3125, 0.6782], ["O", 0.1049, 0.0005, 0.7527], ["O", 0.6588, 0.8166, 0.6546], ["O", 0.3603, 0.7085, 0.659], ["N", 0.9295, 0.8174, 0.7125], ["O", 0.941, 0.4406, 0.6568], ["O", 0.1687, 0.8164, 0.8127], ["O", 0.9519, 0.5609, 0.8082], ["O", 0.9205, 0.819, 0.8071], ["O", 0.513, 0.045, 0.8048], ["Al", 0.2977, 0.3407, 0.6718], ["O", 0.3613, 0.1429, 0.9584], ["Al", 0.5288, 0.811, 0.9412], ["Al", 0.9462, 0.9665, 0.7319], ["O", 0.1857, 0.2719, 0.7552], ["O", 0.3648, 0.0193, 0.8547], ["Al", 0.8958, 0.3963, 0.8323], ["O", 0.718, 0.8835, 0.8086], ["N", 0.8125, 0.2388, 0.8038], ["O", 0.1718, 0.03, 0.886], ["O", 0.6133, 0.4451, 0.8106], ["O", 0.3804, 0.6588, 0.9632], ["O", 0.8621, 0.1439, 0.6569], ["Al", 0.4229, 0.3303, 0.8099], ["Al", 0.5154, 0.0952, 0.8855], ["O", 0.526, 0.2422, 0.7029], ["O", 0.5171, 0.8311, 0.7591], ["O", 0.9549, 0.9488, 0.6576], ["Al", 0.8389, 0.8352, 0.9452], ["O", 0.7116, 0.3266, 0.8444], ["O", 0.4885, 0.9487, 0.9597], ["Al", 0.3553, 0.9831, 0.9459], ["Al", 0.7957, 0.1336, 0.9202], ["Al", 0.778, 0.1016, 0.7243], ["O", 0.6336, 0.06, 0.86], ["O", 0.2804, 0.9546, 0.7067], ["O", 0.3346, 0.5444, 0.7542]]}, "definitions": "The barrier for holes is the channel's valence edge less the insulator's, and that for electrons is the insulator's conduction edge less the channel's. By our own rule, the glass's valence edge passes over one filled level for every 20 anions, which in oxides usually puts it 0.2 to 0.7 eV under the highest, and with nitrogen can put it further. Its conduction edge passes over up to as many empty levels that are spread over fewer than ten atoms.", "run_times": ["r²SCAN and HSE06 on the channel's crystal (4 atoms): 11 s on 16 vCPUs (Intel Xeon).", "melt, quench and vibrations of the glass with PET-MAD, 6 runs (124 atoms): 1,336 to 3,092 s each on 4 vCPUs (AMD EPYC, Intel Xeon).", "r²SCAN relaxation of the glass in the DFT code, 6 runs (124 atoms): 96 to 401 s each on 16 vCPUs (AMD EPYC, Intel Xeon).", "levels of the glass in the DFT code, once with HSE06 and twice with dielectric-dependent PBE0, 6 runs (124 atoms): 102 to 258 s each on 16 vCPUs (AMD EPYC, Intel Xeon).", "melt and quench of the insulator on the channel with PET-MAD, 10 runs (310 atoms): 730 to 1,900 s each on 16 vCPUs (AMD EPYC, Intel Xeon).", "r²SCAN relaxation of the stack in the DFT code, 10 runs (400 atoms): 279 to 540 s each on 16 vCPUs (AMD EPYC, Intel Xeon)."]}